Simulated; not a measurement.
{"formula": "CaMn2Sb2", "space_group": "P-3m1", "property": "electric field gradients and quadrupole couplings", "method": {"name": "r²SCAN+rVV10", "program": "dft", "known_error": "In our tests on 74 crystals, none a known magnet or with a U, 83 quadrupole couplings lay typically 10% from the measured ones, but small ones can be far off, and in four salts with nearly degenerate d orbitals Fe's Mössbauer splittings were mostly 1.6 to 3 times too large."}, "notes": ["The gradients are for atoms at rest. Vzz is the tensor's principal value of largest size. A coupling is the size of eQVzz/h, for the isotope's tabulated quadrupole moment Q (Stone, IAEA, INDC(NDS)-0833, 2021).", "Spin–orbit coupling is left out, which can move the gradients at and beside Sb. In our tests it moved some heavy elements' by next to nothing, and Bi's in Bi₂Se₃ by over half.", "The gradients are those of the magnetic state, whose order, uneven filling of the orbitals or slight distortion can give a site a gradient or an asymmetry that the structure's symmetry forbids. Where it makes a site's atoms differ, the largest is given. An NQR line leaves out the hyperfine field of that order, which would split it.", "The remaining notes are on the crystal's structure and ground state.", "A non-collinear magnetic order, of which none was calculated, may be lower.", "Without a U, the gap in r²SCAN+rVV10 of a compound with moments on an open d shell can be several times too narrow.", "With spin–orbit coupling a gap in r²SCAN+rVV10 is usually too narrow, so it needn't be nearer the real one than the gap without.", "r²SCAN+rVV10 can choose the wrong magnetic order, or give one to a crystal that really has none."], "values": {"sites": {"Ca": {"Vzz_1e21_V_per_m2": -0.12, "asymmetry": 0.0, "isotope": "43Ca", "quadrupole_coupling_size_MHz": 0.118, "highest_NQR_line_MHz": 0.025}, "Mn": {"Vzz_1e21_V_per_m2": -1.13, "asymmetry": 0.0, "isotope": "55Mn", "quadrupole_coupling_size_MHz": 9.02, "highest_NQR_line_MHz": 2.71}, "Sb": {"Vzz_1e21_V_per_m2": -0.61, "asymmetry": 0.0, "Vzz_axis": "along c (towards a neighbouring Mn)", "isotope": "121Sb", "quadrupole_coupling_size_MHz": 8.07, "highest_NQR_line_MHz": 2.42}}}, "structure": {"cell": {"a": 4.499, "c": 7.406}, "sites": [["Ca", "1a", 0, 0, 0], ["Mn", "2d", "1/3", "2/3", 0.3807], ["Sb", "2d", "1/3", "2/3", 0.7467]], "relaxed_in": "r²SCAN+rVV10", "starting_structure": "a calculated one from the Materials Project"}, "ground_state": {"method": "r²SCAN+rVV10", "program": "dft", "energy_above_hull_meV_per_atom": 0, "magnetic_order": "antiferromagnetic"}, "notes_on_the_results": {"notes": ["By Löwdin's projections, Sb's p orbital along the axis of Vzz holds 1.46 electrons, and the two across it 1.48 each on average. These counts move charge from anions to cations, so they compare only between sites with like neighbours, and to about 0.03 electron. In our tests an imbalance of under 0.2 electron followed the gradient poorly."]}, "run_times": {"this_property": ["r²SCAN+rVV10 single point with electric field gradients (5 atoms, 384 k-points, spin-polarised): 23 s on 4 vCPUs (AMD EPYC).", "r²SCAN+rVV10 single point (5 atoms, 384 k-points, spin-polarised): 33 s on 4 vCPUs (AMD EPYC).", "Together these used 3.7 vCPU-minutes."]}}